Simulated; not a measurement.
{"formula": "Ga2TiO5", "space_group": "C2/c", "property": "spin–orbit splittings at the band edges", "method": {"name": "r²SCAN with spin–orbit coupling", "program": "dft", "known_error": "In our tests on 11 semiconductors with no atom heavier than tellurium, r²SCAN's split-off energies were typically 5% under the measured ones (in Carrier and Wei, arXiv:cond-mat/0403409), while its gaps are usually too narrow, and its spin splittings have had only one test against measurement (Sakano et al., arXiv:1205.3005)."}, "notes": ["The bands, and so the gap, were made self-consistent with spin–orbit coupling, with no atom moved.", "The crystal has an inversion, which with time reversal keeps every level twofold, so no band's spins are split.", "Coordinates of k are in the reciprocal axes of the conventional cell.", "The remaining notes are on the crystal's structure and ground state.", "The gap in r²SCAN is typically 20 to 30% too narrow, by our tests."], "caution": "The crystal's structure or ground state is in some doubt; see the notes after the results.", "structure": {"cell": {"a": 9.965, "b": 4.98, "c": 6.964, "beta": 110.38}, "sites": [["Ga", "8f", 0.1367, 0.4977, 0.2265], ["Ti", "4a", 0, 0, 0], ["O", "4e", 0, 0.8021, 0.25], ["O", "8f", 0.0855, 0.3348, 0.4497], ["O", "8f", 0.185, 0.1546, 0.1494]], "relaxed_in": "r²SCAN", "starting_structure": "a calculated one from the Alexandria database"}, "values": {"r²SCAN_gap_without_the_coupling_eV": 2.82, "r²SCAN_gap_with_the_coupling_eV": 2.82, "valence_top_at": "Γ", "conduction_bottom_at": "zone-boundary point k = (0.5, 0.5, 0)", "valence_spin_splitting_meV": 0, "valence_spin_splitting_coefficient_α_eV_Å": 0, "conduction_spin_splitting_meV": 0, "conduction_spin_splitting_coefficient_α_eV_Å": 0}, "ground_state": {"method": "r²SCAN", "program": "dft", "energy_above_hull_meV_per_atom": 64, "magnetic_order": "none"}, "notes_on_the_results": {"notes": ["Without the coupling, neither edge is a threefold level that lies clear of the other bands, so no split-off energy is given.", "The remaining notes are on the crystal's structure and ground state.", "Another structure of this formula, one from the Materials Project in space group P2_1, lies 24 meV per atom below the crystal."]}, "run_times": {"this_property": ["r²SCAN+SOC single point with band energies (16 atoms, 72 k-points, with a search for the band edges over many further k-points): 10 s on 16 vCPUs (AMD EPYC)."]}}